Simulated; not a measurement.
{"material": "amorphous SiO₂/largely crystalline HfO₂ with an oxide layer of 50% Ag and 50% Ge", "family": "dipole layers between amorphous silica and largely crystalline hafnia", "design": {"dopant": "Ag", "codopant": "Ge", "share": 50}, "added_cations_1e14_per_cm2": {"Ag": 3.63, "Ge": 3.63}, "method": "Learned potentials made this structure. NEP89 quenched the two films, and PET-MAD relaxed them, and then, with every mass set to 25 u, melted the middle of the stack at 5000 K, held it at 3200 K for 4.5 ps, cooled it to 1400 K in 9 ps and then to 100 K, and relaxed it. r²SCAN at 500 eV (PAW, Γ point, dipole correction) then relaxed it for up to 12 steps, towards 0.12 eV/Å. Atoms tagged 0 stayed where the potentials put them, and those tagged 2 moved as one body. The undoped stacks' and crystalline oxides' values were calculated beforehand in the DFT code, with the same PAW files. A threshold shift is the vacuum step of a blank, which is the same stack with a layer of HfO₂, less this stack's.", "check_against_measurements": "This method missed its check: for six elements, differences between mean shifts were 0.32 V off, where 0.25 was allowed and predicting no change gives 0.44. That supports a large change's direction, and not its size. The other quantities are unchecked. No measured shift was compared for Ag. No measured shift was compared for Ge.", "limits": "There is no silicon channel, gate metal or fixed charge, and the layer was put at the interface by hand. The potentials have no explicit long-range electrostatics. PET-MAD's energies favour large dipoles more than r²SCAN's do, so it probably exaggerates differences between layers. The slab's free faces can set its gap. The melt's height is fixed by an assumed volume for each oxide, which the added thickness mostly repeats.", "note": "This is one small glass. Its step scatters from glass to glass by 0.6 to 1.2 V, depending on the layer, so only the mean of many is a prediction. A state's shares are as the DFT code divides it among the atoms, and another division would give other shares.", "zero_of_the_shifts": "The blank only adds HfO₂ to HfO₂, which should shift nothing, yet its vacuum step lies 0.26 ± 0.05 V from that of the stack with no layer, for an unknown cause. So the zero of these shifts is unsure by about that much, and those from the blank were mostly more negative than the measured ones.", "threshold_shift_of_all_cells_V": {"mean": -0.768, "standard_error": 0.079, "cells": 123, "mean_from_the_stack_with_no_layer": -0.512}, "r2SCAN": {"vacuum_step_hafnia_less_silica_eV": -0.107, "slab_gap_eV": 2.312, "highest_filled_state_shares": {"O": 0.37, "Si": 0.0, "Hf": 0.02, "Ag": 0.59, "Ge": 0.01}, "lowest_empty_state_shares": {"O": 0.5, "Si": 0.08, "Hf": 0.02, "Ag": 0.24, "Ge": 0.16}, "threshold_shift_V": -1.486, "largest_force_left_eV_per_angstrom": 0.533, "dopants": {"Ag": {"effective_coordination_number": 3.73, "oxygen_bond_angstrom": 2.363, "share_of_its_oxygens_on_Si": 0.4, "share_of_its_oxygens_on_Hf": 0.53}, "Ge": {"effective_coordination_number": 4.43, "oxygen_bond_angstrom": 1.806, "share_of_its_oxygens_on_Si": 0.38, "share_of_its_oxygens_on_Hf": 0.44}}, "Si_O_Si_bridges": 43, "oxygens_on_one_Si": 10, "O_O_bonds": 0}, "structure_from_the_learned_potentials": {"cell_angstrom": [10.5, 10.5, 29.0], "elements": "O O O Si O O Si O O Si Si Si O O Si Si O Si O Si O Si Si Si O O Si O Si O O O Si Si O O Si O O Si O O Si O O O O O O O O O O Si O Si Si O O Si O O O O O O O O Si O O O O O O O Hf Hf Hf Hf Hf Hf O Hf O Hf O O O O Hf O Hf O O O Hf O O Hf O O O O O O Hf Hf O O O O Hf Hf O O O O O O O O O O Hf O O O O O Hf Hf Hf Hf O Hf O Hf O O O O O Hf Ag O Ge O O O Ge Ag O O O Ag O Ag Ge Ge O O", "tags": "100100001000001110111101111100100010100001000010111100110001100001110101211222212111111212221122221122111111212121212111212221212211222212121221111111111111111111", "positions_angstrom": [[10.196, 0.076, 16.734], [1.394, 6.51, 7.682], [8.62, 4.161, 5.425], [0.48, 8.043, 11.258], [8.257, 10.079, 8.964], [5.277, 7.773, 5.897], [3.845, 8.242, 6.464], [9.301, 0.424, 6.863], [4.734, 8.31, 10.481], [4.896, 7.31, 9.175], [1.675, 0.043, 9.05], [8.517, 4.153, 8.553], [9.757, 8.275, 7.596], [2.667, 0.768, 8.013], [8.637, 10.192, 10.682], [7.63, 2.668, 10.856], [3.994, 9.176, 12.998], [6.628, 7.547, 6.75], [4.334, 5.893, 9.619], [3.651, 8.241, 11.754], [3.92, 2.311, 10.056], [7.374, 9.595, 13.605], [4.367, 3.67, 6.468], [4.51, 0.16, 13.519], [10.094, 9.434, 10.987], [0.134, 7.217, 12.618], [5.689, 3.902, 12.866], [10.0, 8.127, 15.748], [2.022, 5.938, 6.3], [6.277, 7.185, 8.317], [7.732, 9.502, 11.936], [3.202, 4.806, 6.333], [3.911, 0.792, 7.003], [8.727, 9.536, 7.514], [6.515, 2.348, 9.764], [3.847, 7.892, 8.068], [9.253, 9.529, 15.923], [3.892, 2.138, 6.045], [4.679, 3.568, 8.057], [0.535, 7.675, 8.403], [0.061, 2.708, 6.594], [6.895, 2.929, 12.309], [7.195, 4.681, 6.095], [7.486, 8.92, 6.683], [1.434, 8.998, 8.646], [0.747, 5.16, 5.583], [8.661, 10.141, 14.497], [3.81, 9.864, 6.222], [0.126, 7.155, 9.914], [8.553, 1.318, 11.01], [6.892, 8.265, 14.405], [3.664, 0.817, 14.692], [7.202, 4.192, 7.633], [10.064, 4.243, 6.244], [4.114, 3.627, 13.315], [4.084, 5.505, 11.147], [5.148, 2.332, 8.985], [7.341, 6.294, 6.034], [0.371, 0.977, 8.849], [3.167, 1.434, 11.175], [2.348, 0.214, 10.503], [2.702, 7.331, 5.71], [9.688, 4.899, 7.696], [8.979, 2.593, 8.669], [5.714, 4.137, 5.617], [2.087, 8.296, 11.319], [2.723, 4.676, 11.176], [8.213, 4.197, 10.222], [9.943, 1.676, 7.718], [5.511, 4.836, 11.533], [5.21, 1.019, 7.999], [3.909, 6.698, 12.255], [10.104, 0.827, 23.575], [3.633, 7.217, 18.341], [10.079, 9.569, 19.709], [1.354, 3.22, 21.559], [3.107, 4.638, 22.041], [1.354, 1.975, 23.147], [8.36, 7.22, 23.15], [8.597, 2.508, 19.54], [6.606, 4.639, 22.04], [0.921, 10.49, 18.301], [4.335, 8.034, 15.837], [5.046, 3.462, 19.464], [1.17, 4.913, 17.975], [0.17, 6.754, 17.124], [8.274, 3.727, 17.99], [8.366, 8.469, 21.568], [5.234, 4.811, 17.935], [1.356, 5.748, 21.76], [10.107, 9.884, 22.053], [1.358, 8.47, 21.567], [3.551, 1.586, 16.609], [6.565, 2.136, 19.747], [10.11, 8.516, 23.53], [3.106, 8.518, 23.523], [8.356, 1.973, 23.145], [3.104, 3.27, 23.515], [4.326, 1.806, 18.585], [6.132, 0.687, 18.352], [10.105, 3.269, 23.521], [4.855, 0.5, 21.756], [6.525, 7.405, 18.454], [6.126, 0.138, 13.76], [6.522, 9.628, 19.942], [3.104, 4.262, 19.662], [7.354, 5.518, 18.293], [1.185, 3.32, 19.358], [4.857, 5.752, 21.752], [8.692, 5.686, 13.413], [6.603, 3.269, 23.511], [3.249, 9.712, 19.89], [3.104, 9.886, 22.049], [6.261, 8.048, 16.399], [3.11, 6.075, 23.569], [8.641, 3.508, 15.078], [8.358, 0.496, 21.761], [8.142, 0.588, 18.608], [7.268, 6.067, 16.195], [3.308, 3.599, 16.38], [3.105, 0.83, 23.572], [1.742, 1.9, 17.784], [1.353, 0.498, 21.762], [4.853, 3.226, 21.557], [6.605, 9.887, 22.049], [10.28, 5.617, 15.464], [6.607, 6.076, 23.568], [1.184, 4.6, 13.502], [8.361, 3.22, 21.559], [8.358, 5.749, 21.757], [8.322, 8.937, 19.115], [4.708, 8.508, 19.477], [4.854, 1.976, 23.141], [4.859, 7.222, 23.147], [10.106, 6.074, 23.573], [10.107, 4.635, 22.045], [10.016, 4.166, 19.973], [1.357, 7.221, 23.151], [10.465, 1.654, 19.431], [6.608, 8.518, 23.521], [2.243, 6.645, 16.295], [4.857, 8.474, 21.565], [6.603, 0.829, 23.569], [3.162, 5.196, 17.541], [7.186, 2.164, 15.629], [5.277, 9.433, 17.734], [10.443, 5.866, 13.761], [6.667, 4.726, 19.997], [1.204, 8.344, 17.871], [2.683, 10.09, 17.049], [2.879, 8.272, 16.99], [10.29, 3.029, 16.58], [6.218, 4.756, 14.129], [7.951, 9.172, 16.932], [5.6, 1.286, 16.53], [4.204, 6.076, 14.734], [4.369, 0.996, 12.129], [7.692, 6.223, 11.465], [7.852, 5.016, 14.87], [2.437, 3.781, 12.649], [9.058, 6.891, 18.402], [2.023, 2.216, 12.053]]}, "structure_after_r2SCAN": {"cell_angstrom": [10.5, 10.5, 29.0], "elements": "O O O Si O O Si O O Si Si Si O O Si Si O Si O Si O Si Si Si O O Si O Si O O O Si Si O O Si O O Si O O Si O O O O O O O O O O Si O Si Si O O Si O O O O O O O O Si O O O O O O O Hf Hf Hf Hf Hf Hf O Hf O Hf O O O O Hf O Hf O O O Hf O O Hf O O O O O O Hf Hf O O O O Hf Hf O O O O O O O O O O Hf O O O O O Hf Hf Hf Hf O Hf O Hf O O O O O Hf Ag O Ge O O O Ge Ag O O O Ag O Ag Ge Ge O O", "tags": "100100001000001110111101111100100010100001000010111100110001100001110101211222212111111212221122221122111111212121212111212221212211222212121221111111111111111111", "positions_angstrom": [[10.621, -0.55, 16.342], [1.394, 6.51, 7.682], [8.62, 4.161, 5.425], [0.561, 8.076, 11.2], [8.257, 10.079, 8.964], [5.277, 7.773, 5.897], [3.845, 8.242, 6.464], [9.301, 0.424, 6.863], [4.822, 8.27, 10.48], [4.896, 7.31, 9.175], [1.675, 0.043, 9.05], [8.517, 4.153, 8.553], [9.757, 8.275, 7.596], [2.667, 0.768, 8.013], [8.734, 10.173, 10.6], [7.692, 2.621, 10.752], [4.154, 8.952, 12.976], [6.628, 7.547, 6.75], [4.283, 5.885, 9.512], [3.71, 8.108, 11.707], [3.956, 2.308, 10.086], [7.562, 9.341, 13.391], [4.367, 3.67, 6.468], [4.72, -0.057, 13.344], [10.219, 9.488, 10.882], [0.23, 7.344, 12.568], [5.796, 3.844, 12.696], [10.551, 7.574, 15.13], [2.022, 5.938, 6.3], [6.277, 7.185, 8.317], [7.836, 9.334, 11.738], [3.202, 4.806, 6.333], [3.911, 0.792, 7.003], [8.727, 9.536, 7.514], [6.562, 2.31, 9.666], [3.847, 7.892, 8.068], [9.673, 8.947, 15.508], [3.892, 2.138, 6.045], [4.679, 3.568, 8.057], [0.535, 7.675, 8.403], [0.061, 2.708, 6.594], [6.888, 2.765, 12.175], [7.195, 4.681, 6.095], [7.486, 8.92, 6.683], [1.434, 8.998, 8.646], [0.747, 5.16, 5.583], [8.958, 9.676, 14.206], [3.81, 9.864, 6.222], [0.164, 7.15, 9.898], [8.615, 1.273, 10.961], [7.063, 7.96, 14.089], [3.858, 0.597, 14.494], [7.202, 4.192, 7.633], [10.064, 4.243, 6.244], [4.234, 3.629, 13.237], [4.086, 5.362, 10.998], [5.148, 2.332, 8.985], [7.341, 6.294, 6.034], [0.371, 0.977, 8.849], [3.227, 1.399, 11.203], [2.319, 0.265, 10.502], [2.702, 7.331, 5.71], [9.688, 4.899, 7.696], [8.979, 2.593, 8.669], [5.714, 4.137, 5.617], [2.186, 8.296, 11.22], [2.738, 4.519, 11.056], [8.231, 4.168, 10.202], [9.943, 1.676, 7.718], [5.543, 4.736, 11.346], [5.21, 1.019, 7.999], [3.912, 6.543, 12.117], [10.518, 0.287, 23.235], [3.982, 6.747, 18.068], [10.442, 9.04, 19.383], [1.768, 2.68, 21.219], [3.521, 4.097, 21.701], [1.768, 1.435, 22.807], [8.774, 6.679, 22.81], [8.988, 2.002, 19.197], [7.02, 4.098, 21.7], [1.256, 9.954, 17.987], [4.628, 7.529, 15.597], [5.444, 2.94, 19.16], [1.555, 4.433, 17.764], [0.565, 6.066, 17.042], [8.679, 3.245, 17.635], [8.78, 7.929, 21.228], [5.617, 4.338, 17.651], [1.77, 5.208, 21.42], [10.521, 9.344, 21.713], [1.772, 7.929, 21.227], [3.857, 1.141, 16.412], [6.983, 1.629, 19.41], [10.524, 7.976, 23.19], [3.52, 7.978, 23.183], [8.77, 1.432, 22.805], [3.518, 2.73, 23.176], [4.689, 1.285, 18.355], [6.521, 0.198, 18.033], [10.519, 2.728, 23.181], [5.269, -0.041, 21.417], [6.891, 6.908, 18.187], [6.338, -0.103, 13.58], [6.926, 9.137, 19.608], [3.505, 3.746, 19.341], [7.705, 5.022, 17.982], [1.577, 2.755, 19.073], [5.271, 5.212, 21.412], [8.958, 5.664, 13.308], [7.017, 2.729, 23.171], [3.657, 9.207, 19.55], [3.518, 9.346, 21.71], [6.572, 7.554, 16.112], [3.524, 5.535, 23.229], [8.838, 3.084, 14.553], [8.772, -0.044, 21.421], [8.52, 0.056, 18.168], [7.554, 5.646, 15.96], [3.637, 3.129, 16.179], [3.519, 0.289, 23.232], [2.057, 1.384, 17.495], [1.767, -0.043, 21.422], [5.267, 2.686, 21.217], [7.019, 9.347, 21.709], [10.302, 5.169, 15.415], [7.021, 5.536, 23.228], [1.443, 4.893, 13.474], [8.775, 2.68, 21.219], [8.772, 5.209, 21.417], [8.703, 8.402, 18.783], [5.12, 8.01, 19.166], [5.268, 1.435, 22.801], [5.273, 6.682, 22.807], [10.52, 5.534, 23.233], [10.521, 4.095, 21.705], [10.408, 3.62, 19.624], [1.771, 6.68, 22.812], [10.82, 1.109, 19.14], [7.022, 7.978, 23.181], [2.535, 6.122, 16.072], [5.271, 7.934, 21.225], [7.017, 0.289, 23.23], [3.58, 4.717, 17.308], [7.365, 1.878, 15.314], [5.719, 8.939, 17.395], [10.574, 6.135, 13.894], [7.086, 4.178, 19.668], [1.485, 7.827, 17.564], [3.035, 9.572, 16.792], [3.176, 7.765, 16.727], [10.455, 2.552, 16.175], [6.519, 4.691, 13.849], [8.474, 8.449, 16.546], [5.921, 0.825, 16.249], [4.229, 5.686, 14.464], [4.487, 0.772, 11.972], [7.319, 6.579, 11.997], [8.214, 4.681, 14.596], [2.491, 3.834, 12.652], [9.423, 6.363, 18.18], [2.18, 2.177, 12.207]]}, "run_times": ["melt and quench of 2 cells with the learned potential PET-MAD, 64 runs (162 atoms): 2,078 to 6,622 s each on 4 vCPUs (AMD EPYC, Intel Xeon).", "r²SCAN relaxation, 127 runs (162 atoms): 109 to 910 s each on 16 vCPUs (AMD EPYC, Intel Xeon).", "HSE06 single point, 3 runs (162 atoms): 580 to 706 s each on 16 vCPUs (AMD EPYC)."]}